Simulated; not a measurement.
{"formula": "CaBeF4", "space_group": "I4_1/a", "property": "band gap", "method": {"name": "HSE06, without phonons or spin–orbit coupling, but for the values that name the coupling", "program": "dft"}, "notes": ["HSE06's band edges were sought on its k-mesh, at points where the ground state's bands lie at or near their edges, and where its own levels pointed to a narrower gap. So a place that symmetry doesn't fix is usually taken from those bands, and is only rough.", "Coordinates of k are in the reciprocal axes of the conventional cell."], "values": {"band_gap_eV": 10.48, "gap_type": "indirect, but nearly direct", "valence_top_at": "near k = (0.09, 0.2, 0.01)", "conduction_bottom_at": "Γ", "least_direct_gap_eV": 10.49, "least_direct_gap_at": "Γ", "band_gap_with_spin_orbit_eV": 10.48}, "structure": {"origin_choice": 2, "cell": {"a": 4.834, "c": 11.098}, "sites": [["Ca", "4a", 0, 0.25, 0.125], ["Be", "4b", 0, 0.25, 0.625], ["F", "16f", 0.1255, 0.0052, 0.6993]], "relaxed_in": "r²SCAN", "starting_structure": "a calculated one, made by putting other elements into a structure from the Materials Project or the Crystallography Open Database and relaxing it with the learned potential PET-OMat"}, "ground_state": {"method": "r²SCAN", "program": "dft", "energy_above_hull_meV_per_atom": 12, "band_gap_eV": 9.06, "magnetic_order": "none"}, "notes_on_the_results": {"notes": ["At their nearest, the two edges' k-points lie 0.28 Å⁻¹ apart.", "Spin–orbit coupling doesn't change the gap in r²SCAN on this structure, and so is taken not to change HSE06's.", "The remaining notes are on the crystal's structure and ground state.", "The crystal lies 12 meV per atom above another structure of this formula, one from OQMD in space group I4_1/amd."], "on_the_method": {"known_error": "In our tests on 19 halides to which it gave over 6 eV, HSE06 was 2 eV narrower than the measured gap on average."}}, "run_times": {"this_property": ["HSE06 single point with band energies (12 atoms, 4×4×4 k-mesh, bands at 1 k-point): 9 s on 16 vCPUs (AMD EPYC).", "r²SCAN+SOC single point with band energies (12 atoms, 75 k-points, with a search for the band edges over many further k-points): 14 s on 16 vCPUs (Intel Xeon).", "Together these used 6.1 vCPU-minutes.", "Of these, the runs added for a study of the band edges with spin–orbit coupling (methods run: r²SCAN+SOC) used 3.7 vCPU-minutes.", "A calculation may also rest on runs that weren't added for it."]}}